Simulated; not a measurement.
{"formula": "Mn4NiIrAl2", "space_group": "P-4m2", "property": "electric field gradients and quadrupole couplings", "method": {"name": "r²SCAN", "program": "our DFT code", "known_error": "These runs use our DFT code's usual PAW data, as the ground state did."}, "notes": ["The gradients are for atoms at rest. Vzz is the tensor's principal value of largest size. A coupling is the size of eQVzz/h, for the isotope's tabulated quadrupole moment Q (Stone, IAEA, INDC(NDS)-0833, 2021). A site's number counts its element's sites in the structure's order.", "Spin–orbit coupling is left out, which can move the gradients at and beside Ir. In our tests it moved some heavy elements' by next to nothing, and Bi's in Bi₂Se₃ by over half.", "The gradients are those of the magnetic state, whose order, uneven filling of the orbitals or slight distortion can give a site a gradient or an asymmetry that the structure's symmetry forbids. Where it makes a site's atoms differ, the largest is given. An NQR line leaves out the hyperfine field of that order, which would split it.", "The remaining notes are on the crystal's structure and ground state.", "A non-collinear magnetic order, of which none was calculated, may be lower.", "r²SCAN can give a metal moments that are too large, or that the real one lacks, and can choose the wrong order.", "r²SCAN's large moments on Mn made several metals' volumes over 5% too large in our tests."], "values": {"sites": {"Mn1": {"Vzz_1e21_V_per_m2": 0.31, "asymmetry": 0.0, "isotope": "55Mn", "quadrupole_coupling_size_MHz": 2.49, "highest_NQR_line_MHz": 0.747}, "Mn2": {"Vzz_1e21_V_per_m2": -0.68, "asymmetry": 0.0, "isotope": "55Mn", "quadrupole_coupling_size_MHz": 5.44, "highest_NQR_line_MHz": 1.63}, "Mn3": {"Vzz_1e21_V_per_m2": 1.8, "asymmetry": 0.59, "isotope": "55Mn", "quadrupole_coupling_size_MHz": 14.3, "highest_NQR_line_MHz": 4.06}, "Ni": {"Vzz_1e21_V_per_m2": 1.23, "asymmetry": 0.0, "isotope": "61Ni", "quadrupole_coupling_size_MHz": 4.82, "highest_NQR_line_MHz": 2.41}, "Ir": {"Vzz_1e21_V_per_m2": -3.87, "asymmetry": 0.0, "Vzz_axis": "along c (towards a neighbouring Mn)", "isotope": "191Ir", "quadrupole_coupling_size_MHz": 76.3, "highest_NQR_line_MHz": 38.1}, "Al": {"Vzz_1e21_V_per_m2": 0.88, "asymmetry": 0.65, "isotope": "27Al", "quadrupole_coupling_size_MHz": 3.11, "highest_NQR_line_MHz": 0.873}}}, "structure": {"cell": {"a": 4.303, "c": 5.764}, "sites": [["Mn", "1a", 0, 0, 0], ["Mn", "1c", 0.5, 0.5, 0.5], ["Mn", "2g", 0, 0.5, 0.2352], ["Ni", "1b", 0.5, 0.5, 0], ["Ir", "1d", 0, 0, 0.5], ["Al", "2g", 0, 0.5, 0.7555]], "relaxed_in": "r²SCAN", "starting_structure": "a calculated one from the Open Quantum Materials Database"}, "ground_state": {"method": "r²SCAN", "program": "our DFT code", "energy_above_hull_meV_per_atom": 18, "magnetic_order": "ferrimagnetic"}, "notes_on_the_results": {"notes": ["By Löwdin's projections in our DFT code, Ir's d orbitals hold 8.19 electrons, and dxy + dx²−y² − (dxz + dyz)/2 − dz² is +0.06, with z along the axis of Vzz. These counts move charge from anions to cations, so they compare only between sites with like neighbours, and to about 0.03 electron. A positive imbalance makes Vzz more positive, but uneven p orbitals, which aren't counted, often outweigh it.", "The gradient at Ir is less sure than the known error says.", "The gradient at Ni is less sure than the known error says. In our repeats of gradients over 0.3 × 10²¹ V/m² that passed our other checks, our DFT code's and VASP's sizes differed by over a quarter at 17 of 48 sites of Ni, against 4% of the sites of most other elements.", "At Mn1, Mn2, Mn3, Ni and Al, a coarser mesh of k-points may change the gradient by up to a quarter, or by 0.04 × 10²¹ V/m² where it is small."]}, "run_times": {"this_property": ["Our DFT code, r²SCAN single point with electric field gradients (8 atoms, 3,872 k-points, spin-polarised): 2.0 min on 16 vCPUs (Intel Xeon).", "Our DFT code, r²SCAN single point with electric field gradients on a coarser k-mesh as a check (8 atoms, 1,694 k-points, spin-polarised): 2.3 min on 4 vCPUs (Intel Xeon).", "Our DFT code, r²SCAN single point (8 atoms, 768 k-points, spin-polarised): 2.8 min on 4 vCPUs (Intel Xeon).", "Together these used 53 vCPU-minutes."]}}